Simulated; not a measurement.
{"formula": "LaAu4Ge2", "space_group": "P4_2/mnm", "property": "relaxed structure and formation energy", "method": {"name": "r²SCAN", "program": "dft", "known_error": "On alloys and other crystals with few anions or none in our tests, it missed measured formation enthalpies by 0.05 eV per atom and volumes by 1.5% on average. Its competing phases and elements may have used any of our builds. Put on one zero, their energies agreed within 0.13 meV per atom in nine of ten, but about one magnetic run in fifty ended in another state."}, "notes": ["A learned potential took the relaxation's first steps, and DFT finished it. No distortion of lower symmetry was looked for, except any that an order of spins or orbitals brings, so the crystal may be unstable against one.", "The values with spin–orbit coupling rest on a further run, with no atom moved. All the others leave it out.", "The hull is built from a list of measured and predicted phases of these elements, in the same method. Most of those were relaxed by a learned potential and then loosely by DFT, which in a few left the potential's cell as it was.", "In our tests the cohesive energies of 22 transition metals missed by 0.4 eV per atom on average, and a compound carries its elements' errors in proportion.", "The states at the Fermi level are averaged over about 0.1 eV.", "The formation energy is relative to double hcp La, fcc Au and diamond Ge."], "values": {"formation_energy_eV_per_atom": -0.413, "energy_above_hull_meV_per_atom": 61, "cohesive_energy_eV_per_atom": 4.04, "band_gap_eV": 0.0, "states_at_fermi_level_per_eV_per_atom": 0.39, "unenhanced_sommerfeld_coefficient_mJ_per_K2_per_mol_of_atoms": 0.91, "density_g_per_cm3": 12.72, "volume_Å3_per_atom": 20.0, "magnetic_order": "none", "formation_energy_with_spin_orbit_eV_per_atom": -0.423, "band_gap_with_spin_orbit_eV": 0.0, "states_at_fermi_level_with_spin_orbit_per_eV_per_atom": 0.39, "dimensions_of_bonding": 3, "is_polar": false, "nearest_neighbours_Å": {"Au–Ge": 2.56, "La–Ge": 3.16}, "neighbours": {"La": "6 Ge (2 at 3.16 and 4 at 3.34 Å) and 12 Au (8 at 3.44 and 4 at 3.74 Å)", "Au": "3 Ge (1 at 2.56 and 2 at 2.71 Å), 6 Au (1 at 2.89, 4 at 3.04 and 1 at 3.08 Å) and 3 La (2 at 3.44 and 1 at 3.74 Å)", "Ge": "6 Au (2 at 2.56 and 4 at 2.71 Å) and 3 La (1 at 3.16 and 2 at 3.34 Å)"}, "lowest_mixture_of_other_formulas": [{"formula": "La14Au51", "space_group": "P-6", "share_of_atoms": 0.563, "formation_energy_eV_per_atom": -0.712, "structure_is_from": "the Materials Project"}, {"formula": "Ge", "share_of_atoms": 0.286}, {"formula": "LaAu6", "space_group": "C2/c", "share_of_atoms": 0.151, "formation_energy_eV_per_atom": -0.484, "structure_is_by_analogy": true}], "energy_above_that_mixture_meV_per_atom": 61}, "structure": {"cell": {"a": 8.121, "c": 4.245}, "sites": [["La", "2a", 0, 0, 0], ["Au", "8i", 0.1746, 0.5737, 0], ["Ge", "4f", 0.2755, 0.2755, 0]], "relaxed_in": "r²SCAN", "before_relaxation": {"source": "a calculated one from the Alexandria database", "space_group": "P4_2/mnm", "cell": {"a": 8.183, "c": 4.281}, "sites": [["La", "2a", 0, 0, 0], ["Au", "8i", 0.1724, 0.5766, 0], ["Ge", "4f", 0.2781, 0.2781, 0]]}}, "notes_on_the_results": {"notes": ["Another structure of this formula, one from Alexandria in space group Cmmm, lies 47 meV per atom below the crystal. That structure has a formation energy of −0.460 eV per atom and 20.1 Å³ per atom, and is listed with 7 atoms in its primitive cell. On its own mesh of k-points, that structure's gap is zero in r²SCAN.", "No lower state came from starting with parallel spins."]}, "run_times": {"relaxation_and_ground_state": ["The learned potential PET-MAD, first guess at the structure, which DFT may not use (14 atoms): 12 s on 4 vCPUs (AMD EPYC).", "r²SCAN single point, 5 runs (14 atoms): from 14 s (108 k-points, light settings) to 26 s (32 k-points, spin-polarised) on 4 vCPUs (Intel Xeon), summing to 1.8 min.", "r²SCAN relaxation (14 atoms, 160 k-points, 6 steps): 15 s on 16 vCPUs (Intel Xeon).", "r²SCAN single point with band energies (14 atoms, 160 k-points, bands at 103 k-points): 30 s on 16 vCPUs (Intel Xeon).", "r²SCAN single point with density of states (14 atoms, 64 k-points, 512-point k-mesh for the density of states): 28 s on 4 vCPUs (Intel Xeon).", "r²SCAN+SOC single point with density of states (14 atoms, 64 k-points, 512-point k-mesh for the density of states): 39 s on 16 vCPUs (Intel Xeon).", "Together these used 32 vCPU-minutes."]}}